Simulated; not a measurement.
{"formula": "C10H20O2Si", "space_group": "P-1", "property": "effective masses", "method": {"name": "r²SCAN+rVV10 without spin–orbit coupling or phonons, as the bare bands' conductivity masses, averaged over each edge's carriers at 300 K", "program": "The DFT code and BoltzTraP2 26.3.1"}, "notes": ["A carrier's mass is the harmonic mean over directions.", "The distance to the next band is the least at one k-point, among the states within 0.1 eV of the edge.", "Values are capped at 50 mₑ. A heavier mass is only rough, and the interpolation's noise can make it far too light.", "Coordinates of k are in the reciprocal axes of the conventional cell.", "The remaining notes are on the crystal's structure and ground state.", "In a crystal of molecules, the gap in r²SCAN+rVV10 was typically 35 to 45% narrower than by G₀W₀ in our tests."], "caution": "Some of these results are doubtful; see the notes after them.", "values": {"electron_mass_mₑ": 1.5, "electron_masses_by_direction_mₑ": {"at 17° from [101]": 1.1, "at 26° from [10−1]": 1.4, "at 11° from the normal to the ac plane": 2.5}, "electron_density_of_states_mass_mₑ": 1.4, "effective_density_of_conduction_states_at_300_K_per_cm3": 4.4e+19, "conduction_bottom_at": "Γ", "distance_to_the_next_conduction_band_eV": 0.41, "hole_mass_mₑ": 4.8, "hole_masses_by_direction_mₑ": {"at 12° from the normal to the ac plane": 1.9, "at 2° from a": 11, "at 13° from c": "over 50"}, "hole_density_of_states_mass_mₑ": 8.3, "effective_density_of_valence_states_at_300_K_per_cm3": 6e+20, "valence_top_at": "zone-boundary point k = (0.5, 0, −0.5)", "distance_to_the_next_valence_band_eV": 0.0}, "structure": {"cell": {"a": 5.038, "b": 9.949, "c": 11.018, "alpha": 107.26, "beta": 97.96, "gamma": 97.78}, "sites": [["H", "2i", 0.0598, 0.0232, 0.3517], ["H", "2i", 0.0592, 0.3978, 0.6083], ["H", "2i", 0.1041, 0.8456, 0.4511], ["H", "2i", 0.0964, 0.8974, 0.972], ["H", "2i", 0.1987, 0.4663, 0.9416], ["H", "2i", 0.2095, -0.0172, 0.2138], ["H", "2i", 0.2318, 0.2703, 0.3896], ["H", "2i", 0.1913, 0.7033, 0.7155], ["H", "2i", 0.25, 0.0991, 0.8954], ["H", "2i", 0.2214, 0.5734, 0.4878], ["H", "2i", 0.208, 0.7294, 0.2037], ["H", "2i", 0.3622, 0.2214, 0.2462], ["H", "2i", 0.3173, 0.1986, 0.5691], ["H", "2i", 0.3506, 0.8273, 0.5714], ["H", "2i", 0.3703, -0.0166, 0.7693], ["H", "2i", 0.4401, 0.3883, 0.0681], ["H", "2i", 0.4129, 0.8634, 0.9316], ["H", "2i", 0.4775, 0.5297, 0.3239], ["H", "2i", 0.4634, 0.3123, 0.8044], ["H", "2i", 0.5117, 0.9262, 0.3832], ["Si", "2i", 0.0683, 0.4147, 0.1625], ["C", "2i", 0.0714, 0.047, 0.2617], ["C", "2i", 0.0537, 0.7381, 0.7831], ["C", "2i", 0.1771, 0.2085, 0.2866], ["C", "2i", 0.1642, 0.625, 0.4157], ["C", "2i", 0.2099, 0.9903, 0.8271], ["C", "2i", 0.2085, 0.8738, 0.892], ["C", "2i", 0.2701, 0.789, 0.4675], ["C", "2i", 0.2915, 0.5676, 0.2943], ["C", "2i", 0.3825, 0.7016, 0.2566], ["C", "2i", 0.4848, 0.8175, 0.3881], ["O", "2i", 0.211, 0.54, 0.8985], ["O", "2i", 0.2398, 0.364, 0.0434]], "relaxed_in": "r²SCAN+rVV10", "starting_structure": "a measured one from the Crystallography Open Database"}, "ground_state": {"method": "r²SCAN+rVV10", "program": "dft", "energy_above_hull_meV_per_atom": 123, "magnetic_order": "none"}, "notes_on_the_results": {"notes": ["Holes, whose edge lies at the zone-boundary point k = (0.5, 0, −0.5): 1.95 mₑ at 12° from the normal to the ac plane, 11.0 at 2° from a and 52 at 13° from c, with a harmonic mean of 4.82. Their density-of-states mass, with all bands and valleys, is 8.31 mₑ. At the edge's own wavevector, the next band lies 0.11 eV lower. Among the states within 0.1 eV of the edge, that vertical distance falls to zero.", "The remaining notes are on the crystal's structure and ground state.", "Its volume ends 11% smaller and its cell's c ends 7% shorter than in the measured structure from which it began. The calculation leaves out thermal and zero-point expansion."], "on_the_method": {"known_error": "We have no test on crystals of molecules or on bands as narrow as its holes', whose masses depend strongly on the functional, and whose real carriers often hop as small polarons."}}, "run_times": {"this_property": ["r²SCAN+rVV10 single point with band energies, 5 runs (66 atoms, 20 k-points): from 21 s (bands at 68 k-points) to 46 s (bands at 320 k-points) on 16 vCPUs (AMD EPYC), summing to 3.0 min.", "BoltzTraP2, band interpolation and Boltzmann transport (66 atoms, 4 bands, 612 irreducible k-points): 7 s on 4 vCPUs (AMD EPYC).", "Together these used 48 vCPU-minutes."]}}